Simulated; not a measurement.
{"material": "amorphous Al₅₅B₃₇Zr₈ oxide", "family": "silicate glasses and oxynitrides", "design": {"base": "Al", "second": "B", "second_percent": 37, "third": "Zr", "third_percent": 8, "fourth": null, "fourth_percent": 0, "nitrogen": 0}, "nominal_atomic_percent": {"Al": 21.65, "B": 14.57, "O": 60.63, "Zr": 3.15}, "method": "One cell of this glass, which learned potentials quenched from the melt and DFT then relaxed. One cell's values scatter about the glass's. Springs kept the hot anions from pairing. So fast a quench leaves more disorder than a real glass has, and the composition may really crystallise or unmix. VASP then calculated the cells in r²SCAN+rVV10 at one k-point, without spin. A cell counts as relaxed if no force is over 0.15 eV/Å. A learned potential proposes how the ions follow a strain or a field, and directions in which it slides are pinned. That can leave one cell's modulus a fifth too high. The moduli are Voigt's averages, an upper bound. Neighbours are counted within 1.32 times the cation's usual distance to its three nearest anions, and their means are over the cations. The mean bond length averages each kind of bond's median. The formation energy is from the elements' crystals and molecules, whose runs had their own cutoff and k-meshes, with no correction. The electrons' responses are plain r²SCAN's. The spectrum is of independent electrons on a finer mesh, with the empty bands raised by HSE06's shift. Tauc's line is fitted where α is 30,000 to 200,000 per cm, and no gap is given where it ends well below the cells' lowest transitions. The index is at 633 nm, from ε∞ in a finite field, with that spectrum's dispersion.", "check_against_measurements": {"summary": "Against measurements on dense films and bulk glasses of oxides and oxynitrides, this method's mean error, and its root-mean-square error in a change, were: density 1% low and 5% (45 cases); Young's modulus 18% low and 21% (29 cases); index 1% high and 3% (34 cases); dielectric constant κ 3% low and 37% (76 cases); Tauc gap 13% low and 23% (31 cases, and 1 with no value). Over amorphous materials of all sorts, they were 1% high and 2% for 50 bond lengths, and 1% high and 13% for 53 coordination numbers. No formation energy or thermal conductivity was compared.", "properties": {"density": {"bar": "met", "least_change_taken_as_resolved": "12%"}, "Young's modulus": {"bar": "missed, with an error in a change of 21% (23% among films), against a bar of 11% and 64% for predicting no change", "least_change_taken_as_resolved": "26%"}, "refractive index": {"bar": "missed, with an error in a change of 4.1% among films, against a bar of 3.5% and 19% for predicting no change", "least_change_taken_as_resolved": "7%"}, "dielectric constant κ": {"bar": "missed, with an error in a change of 37% (45% among films), against a bar of 15% and 90% for predicting no change", "least_change_taken_as_resolved": "45%"}, "Tauc gap": {"bar": "missed, with an error in a change of 23%, against a bar of 9% and 39% for predicting no change", "least_change_taken_as_resolved": "26%"}, "mean bond length": {"bar": "missed, with an error in a change of 2.7% among films, against a bar of 2% and 22% for predicting no change", "least_change_taken_as_resolved": "4%"}, "mean coordination number": {"bar": "missed, with an error in a change of 13% (15% among films), against a bar of 10% and 69% for predicting no change", "least_change_taken_as_resolved": "17%"}}}, "atoms_in_the_cell": {"Al": 21, "B": 15, "O": 60, "Zr": 3}, "density_g_per_cm3": 2.835, "youngs_modulus_gpa": 93.331, "mean_coordination": 4.179, "mean_bond_length_angstrom": 1.727, "formation_energy_ev_per_atom": -2.964, "bulk_modulus_gpa": 65.848, "shear_modulus_gpa": 36.925, "failures": [], "structure_from_the_learned_potential": {"cubic_cell_side_angstrom": 10.494, "positions_angstrom": {"Al": [[10.356, 3.949, 2.752], [8.679, 10.303, 7.298], [6.542, 9.568, 0.856], [6.0, 7.315, 5.956], [3.964, 9.355, 4.687], [3.331, 7.792, 7.496], [9.627, 1.945, 8.325], [2.835, 5.486, 9.464], [7.79, 4.976, 4.567], [9.759, 9.801, 10.161], [9.774, 8.949, 4.558], [6.791, 8.792, 3.349], [8.274, 3.514, 0.286], [0.14, 6.115, 4.957], [2.626, 4.648, 6.736], [5.643, 9.655, 8.163], [5.254, 5.036, 3.467], [1.275, 0.621, 4.411], [5.112, 4.981, 0.295], [8.962, 2.445, 5.262], [0.85, 6.707, 7.749]], "B": [[6.644, 3.194, 6.649], [3.108, 0.136, 2.371], [1.037, 6.357, 2.21], [6.372, 6.783, 1.193], [2.78, 4.759, 2.034], [5.087, 1.06, 6.275], [1.188, 2.514, 6.243], [6.376, 2.57, 1.148], [1.517, 2.929, 8.71], [8.306, 5.672, 1.819], [4.77, 7.909, 9.965], [8.628, 6.722, 6.774], [5.066, 4.41, 7.844], [0.494, 7.22, 10.435], [1.831, 8.491, 5.721]], "O": [[1.318, 2.272, 9.826], [3.577, 7.723, 9.399], [6.578, 10.414, 2.5], [2.964, 0.411, 1.061], [9.622, 6.789, 7.662], [0.383, 1.859, 5.34], [0.038, 0.247, 0.936], [4.737, 0.546, 5.029], [8.047, 5.942, 3.08], [7.262, 9.984, 8.145], [5.041, 8.215, 7.28], [5.944, 2.152, 6.003], [0.708, 7.868, 4.904], [10.451, 10.307, 3.671], [1.594, 8.313, 7.173], [9.768, 0.239, 8.693], [9.073, 3.132, 9.372], [10.191, 2.186, 2.393], [5.322, 2.118, 1.812], [5.627, 5.745, 1.885], [2.383, 1.108, 3.157], [2.264, 4.002, 8.483], [8.213, 9.87, 0.546], [2.739, 6.173, 7.752], [0.722, 2.478, 7.593], [6.337, 8.066, 1.804], [1.571, 3.801, 1.988], [6.453, 3.705, 3.687], [3.697, 4.415, 3.053], [4.766, 0.52, 7.445], [2.137, 9.89, 5.318], [1.049, 5.449, 6.268], [7.665, 6.286, 0.776], [8.508, 8.896, 3.358], [3.371, 4.744, 0.583], [3.197, 7.91, 5.539], [9.418, 3.901, 4.301], [6.24, 3.678, 7.846], [9.122, 4.553, 1.457], [9.148, 9.276, 6.073], [0.331, 5.716, 3.251], [5.511, 6.855, 10.444], [5.398, 9.206, 9.971], [5.718, 8.596, 4.705], [7.338, 7.02, 7.001], [8.925, 6.238, 5.451], [0.011, 8.298, 9.829], [8.036, 1.407, 4.108], [6.417, 3.699, 0.307], [4.393, 4.563, 6.69], [0.292, 7.039, 1.296], [4.645, 4.931, 9.043], [2.322, 3.08, 5.93], [6.051, 5.923, 4.822], [1.138, 6.28, 9.609], [7.701, 3.709, 5.97], [2.341, 6.162, 2.103], [7.681, 2.077, 1.257], [8.76, 1.574, 6.828], [3.756, 9.611, 2.96]], "Zr": [[6.082, 1.734, 3.7], [1.433, 1.761, 1.265], [8.951, 0.448, 2.335]]}}, "structure_relaxed_by_dft": {"cubic_cell_side_angstrom": 10.475, "positions_angstrom": {"Al": [[10.347, 3.94, 2.747], [8.657, 10.287, 7.281], [6.522, 9.561, 0.854], [5.981, 7.301, 5.957], [3.949, 9.331, 4.673], [3.315, 7.779, 7.485], [9.612, 1.948, 8.306], [2.839, 5.486, 9.454], [7.775, 4.97, 4.562], [9.739, 9.785, 10.141], [9.753, 8.921, 4.548], [6.766, 8.777, 3.349], [8.269, 3.519, 0.284], [0.128, 6.082, 4.947], [2.637, 4.643, 6.718], [5.613, 9.652, 8.16], [5.251, 5.029, 3.47], [1.279, 0.62, 4.392], [5.117, 4.976, 0.288], [8.952, 2.446, 5.246], [0.843, 6.682, 7.746]], "B": [[6.636, 3.179, 6.64], [3.111, 0.107, 2.339], [1.037, 6.355, 2.206], [6.369, 6.775, 1.196], [2.783, 4.757, 2.03], [5.059, 1.054, 6.261], [1.193, 2.518, 6.221], [6.366, 2.572, 1.14], [1.51, 2.936, 8.692], [8.314, 5.679, 1.823], [4.752, 7.889, 9.954], [8.602, 6.691, 6.789], [5.067, 4.407, 7.831], [0.483, 7.207, 10.417], [1.816, 8.466, 5.706]], "O": [[1.297, 2.271, 9.803], [3.556, 7.689, 9.395], [6.561, 10.403, 2.498], [2.966, 0.396, 1.027], [9.595, 6.724, 7.683], [0.389, 1.869, 5.31], [0.037, 0.239, 0.938], [4.71, 0.54, 5.016], [8.047, 5.948, 3.085], [7.232, 9.988, 8.118], [5.025, 8.203, 7.284], [5.938, 2.135, 5.992], [0.7, 7.838, 4.892], [10.435, 10.28, 3.667], [1.575, 8.293, 7.163], [9.749, 0.241, 8.67], [9.06, 3.144, 9.343], [10.183, 2.182, 2.398], [5.306, 2.133, 1.81], [5.626, 5.731, 1.885], [2.386, 1.088, 3.136], [2.279, 3.995, 8.47], [8.19, 9.858, 0.534], [2.727, 6.162, 7.737], [0.712, 2.497, 7.568], [6.319, 8.063, 1.803], [1.573, 3.799, 1.982], [6.46, 3.709, 3.679], [3.683, 4.428, 3.076], [4.731, 0.521, 7.436], [2.134, 9.867, 5.301], [1.05, 5.427, 6.256], [7.671, 6.293, 0.778], [8.479, 8.887, 3.359], [3.379, 4.73, 0.586], [3.192, 7.883, 5.531], [9.413, 3.907, 4.297], [6.228, 3.653, 7.844], [9.118, 4.546, 1.463], [9.134, 9.246, 6.07], [0.351, 5.699, 3.248], [5.508, 6.842, 10.424], [5.375, 9.191, 9.959], [5.707, 8.589, 4.715], [7.31, 6.997, 7.012], [8.902, 6.226, 5.456], [0.006, 8.284, 9.8], [8.024, 1.415, 4.094], [6.419, 3.705, 0.301], [4.405, 4.568, 6.665], [0.276, 7.035, 1.3], [4.642, 4.936, 9.025], [2.344, 3.068, 5.922], [6.044, 5.921, 4.818], [1.138, 6.259, 9.602], [7.69, 3.706, 5.962], [2.344, 6.17, 2.079], [7.675, 2.078, 1.255], [8.748, 1.571, 6.808], [3.76, 9.569, 2.94]], "Zr": [[6.068, 1.734, 3.692], [1.434, 1.755, 1.258], [8.934, 0.444, 2.336]]}}, "run_times": ["melt and quench on the learned potential PET-MAD-S 1.6 (with VASP's single points, to correct its pressure), 6 runs (99 to 102 atoms): 5,768 to 6,021 s each on 4 vCPUs (AMD EPYC).", "r²SCAN+rVV10 relaxation in VASP, 6 runs (99 to 102 atoms): 191 to 746 s each on 16 vCPUs (AMD EPYC, Intel Xeon).", "r²SCAN response to a field in VASP, 4 runs (99 atoms): 551 to 1,464 s each on 16 vCPUs (AMD EPYC, Intel Xeon).", "r²SCAN+rVV10 force constants in VASP, 4 runs (99 atoms): 370 to 616 s each on 16 vCPUs (AMD EPYC, Intel Xeon).", "r²SCAN+rVV10 elastic constants in VASP, 6 runs (99 to 102 atoms): 569 to 1,193 s each on 16 vCPUs (AMD EPYC, Intel Xeon).", "HSE06 levels in VASP, 4 runs (99 atoms): 100 to 129 s each on 16 vCPUs (AMD EPYC, Intel Xeon).", "r²SCAN optical spectrum in VASP, 4 runs (99 atoms): 388 to 567 s each on 16 vCPUs (AMD EPYC, Intel Xeon)."]}